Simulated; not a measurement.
{"material": "amorphous Sn₇₈Zn₁₇Hf₅ oxide", "family": "amorphous oxide semiconductors", "design": {"base": "Sn", "second": "Hf", "second_percent": 5, "third": "Zn", "third_percent": 17, "fourth": null, "fourth_percent": 0}, "nominal_atomic_percent": {"Hf": 1.77, "O": 64.66, "Sn": 27.56, "Zn": 6.01}, "method": "The learned potential PET-MAD-S 1.6 cooled 6 melts of about 100 atoms (starting temperature 3400 to 3600 K) at 75 to 79 K/ps, with its pressure corrected to DFT's, to 45% of their starting temperature, and then to 300 K in a few ps. r²SCAN+rVV10 then relaxed each glass's atoms and volume at 0 K. Springs kept the hot anions from pairing. So fast a quench leaves more disorder than a real glass has, and the composition may really crystallise or unmix. VASP then calculated the cells in r²SCAN+rVV10 at one k-point, without spin. A cell counts as relaxed if no force is over 0.15 eV/Å. A learned potential proposes how the ions follow a strain or a field, and directions in which it slides are pinned. That can leave one cell's modulus a fifth too high. The moduli are Voigt's averages, an upper bound. Neighbours are counted within 1.32 times the cation's usual distance to its three nearest anions, and their means are over the cations. The mean bond length averages each kind of bond's median. The formation energy is from the elements' crystals and molecules, whose runs had their own cutoff and k-meshes, with no correction. The electrons' responses are plain r²SCAN's. ε∞ is from our DFT code, by perturbation theory on a 3×3×3 mesh, with the cells as VASP had relaxed them. The ions' part of κ is VASP's, with Born charges from a finite field at one k-point. The spectrum is VASP's, of independent electrons on a 3×3×3 mesh, with the empty bands raised by HSE06's shift. Tauc's line is fitted where α is 30,000 to 200,000 per cm, and no gap is given where it ends well below the cells' lowest transitions. The index is at 633 nm, from our DFT code's ε∞, with that spectrum's dispersion.", "check_against_measurements": {"summary": "Against measurements on dense films and bulk glasses of oxides and oxynitrides, this method's mean error, and its root-mean-square error in a change, were: density 1% low and 5% (45 cases); Young's modulus 18% low and 21% (29 cases); index 1% high and 3% (34 cases); dielectric constant κ 3% low and 37% (76 cases); Tauc gap 13% low and 23% (31 cases, and 1 with no value). Over amorphous materials of all sorts, they were 1% high and 2% for 50 bond lengths, and 1% high and 13% for 53 coordination numbers. No formation energy or thermal conductivity was compared. Those cases had ε∞ from VASP's finite field at one k-point, so the index and κ with our DFT code's ε∞ haven't been compared with measurements.", "properties": {"density": {"bar": "met", "least_change_taken_as_resolved": "12%"}, "Young's modulus": {"bar": "missed, with an error in a change of 21% (23% among films), against a bar of 11% and 64% for predicting no change", "least_change_taken_as_resolved": "26%"}, "refractive index": {"bar": "missed, with an error in a change of 4.1% among films, against a bar of 3.5% and 19% for predicting no change", "least_change_taken_as_resolved": "7%"}, "dielectric constant κ": {"bar": "missed, with an error in a change of 37% (45% among films), against a bar of 15% and 90% for predicting no change", "least_change_taken_as_resolved": "57%"}, "mean bond length": {"bar": "missed, with an error in a change of 2.7% among films, against a bar of 2% and 22% for predicting no change", "least_change_taken_as_resolved": "4%"}, "mean coordination number": {"bar": "missed, with an error in a change of 13% (15% among films), against a bar of 10% and 69% for predicting no change", "least_change_taken_as_resolved": "17%"}}}, "density_g_per_cm3": {"mean": 6.678, "standard_error": 0.05, "cells": 6}, "youngs_modulus_gpa": {"mean": 122.214, "standard_error": 5.256, "cells": 6}, "refractive_index": {"mean": 2.127, "standard_error": 0.009, "cells": 4}, "static_dielectric_constant": {"mean": 15.834, "standard_error": 0.997, "cells": 4}, "mean_coordination": {"mean": 5.731, "standard_error": 0.039, "cells": 6}, "mean_bond_length_angstrom": {"mean": 2.063, "standard_error": 0.003, "cells": 6}, "formation_energy_ev_per_atom": {"mean": -1.826, "standard_error": 0.013, "cells": 6}, "reuss_lower_bound_on_youngs_modulus_gpa": 111.401, "neighbours": {"Hf": {"O": {"number": 6.636, "median_distance_angstrom": 2.11}}, "O": {"Hf": {"number": 0.188, "median_distance_angstrom": 2.11}, "Sn": {"number": 2.523, "median_distance_angstrom": 2.07}, "Zn": {"number": 0.42, "median_distance_angstrom": 2.002}}, "Sn": {"O": {"number": 5.933, "median_distance_angstrom": 2.07}}, "Zn": {"O": {"number": 4.528, "median_distance_angstrom": 2.002}}}, "notes_on_the_results": {"remarks": ["HSE06's highest filled and lowest empty levels at Γ, which may be a defect's, lie 2.35, 2.47, 2.28, 2.27 eV apart in the cells. It puts the six levels on each side of the gap 1.15 eV further apart, on average, than r²SCAN does.", "No Tauc gap is given, since the fitted line ends below the cells' lowest transitions.", "The cells' own indices are 2.113, 2.124, 2.154, 2.117, and those cells' mean density is 6.611 g/cm³."]}, "run_times": ["r²SCAN response to a field in our DFT code, 4 runs (99 to 102 atoms): 32 to 38 s each on one H100."]}